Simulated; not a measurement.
{"formula": "Mg2Te3", "space_group": "C2/c", "property": "refractive index and optical absorption", "method": {"name": "r²SCAN+rVV10 by independent particles, moved to HSE06's gap, without excitons, local fields, phonons or spin–orbit coupling", "program": "dft", "known_error": "In our tests on 54 crystals with direct gaps over 1.2 eV, it missed the refractive index measured below the gap by 3% on average, while Abbe numbers were about a quarter too high, and absorption near the edge was often only half the measured."}, "notes": ["Local fields, which are strong in a molecule or a molecular ion, would lower the index most along its bonds, and can halve the birefringence. If p, d or f levels of Te form a band edge, spin–orbit coupling mixes them, which can shrink the spread between polarisations.", "The onsets share the error of HSE06's gap. In our tests on 150 semiconductors to which it gave 1 to 4 eV, HSE06 missed the measured gap by 0.3 eV on average, and was up to about 1 eV too narrow in ionic ones.", "Coordinates of k are in the reciprocal axes of the conventional cell.", "The remaining notes are on the crystal's structure and ground state.", "The gap in r²SCAN+rVV10 is typically 20 to 30% too narrow, by our tests."], "caution": "Some of these results are doubtful; see the notes after them.", "values": {"refractive_index_at_long_wavelengths": 3.16, "electronic_permittivity": 9.96, "refractive_index_at_589_nm": 4.23, "refractive_index_at_589_nm_by_polarisation": {"at 25° from c": 2.93, "at 38° from a": 4.52, "along b": 4.98}, "birefringence_at_long_wavelengths": 0.896, "birefringence_at_589_nm": 2.056, "abbe_number": null, "onset_of_direct_absorption_at_1_per_μm_eV": 2.14, "onset_above_band_gap_eV": 0.28, "onset_of_direct_absorption_at_10_per_μm_eV": 2.28, "direct_absorption_at_589_nm_per_μm": 0, "efficiency_of_an_ideal_solar_cell_0.5_μm_thick_by_direct_absorption_percent": 16.6}, "structure": {"cell": {"a": 11.907, "b": 6.109, "c": 8.158, "beta": 103.43}, "sites": [["Mg", "8f", 0.12, 0.1897, 0.1001], ["Te", "4e", 0, 0.8727, 0.25], ["Te", "8f", 0.1818, 0.4246, 0.4144]], "relaxed_in": "r²SCAN+rVV10", "starting_structure": "a calculated one from the Open Quantum Materials Database"}, "ground_state": {"method": "r²SCAN+rVV10", "program": "dft", "energy_above_hull_meV_per_atom": 84, "magnetic_order": "none"}, "notes_on_the_results": {"notes": ["Every transition is moved up by 0.29 eV, which makes the least direct gap 2.13 eV, as in HSE06. The band gap in HSE06 is 1.86 eV, and without phonons nothing is absorbed between the two.", "The transition across r²SCAN+rVV10's least direct gap, at a point near k = (0.03, 0.27, −0.02), is allowed: its Kane energy 2|p|²/m is 2.46 eV, as a mean over polarisations. Another strong transition lies only 0.14 eV higher, and isn't counted.", "Some polarisation reaches 1 per μm at 2.13 eV, and at 2.36 eV all of them do, a spread of 0.23 eV. The first polarisation lies at 26° from a and the last at 19° from c, 83° apart.", "Up to 9 eV, the mean ε₂, smoothed by 0.1 eV, has peaks of 21 at 2.8 eV and 11 at 5.5 eV.", "The mean index rises by 1.0699 from 656 to 486 nm, for an Abbe number of 3.0, which doesn't count, since the crystal absorbs at or near those wavelengths.", "Sunlight (AM1.5G) offers 17.9 mA/cm² above the band gap of 1.86 eV, of which a film 500 nm thick on a mirror, with no reflection at its front, absorbs 11.6 by direct transitions. With only the radiative loss of a perfect absorber with that gap, a film's efficiency would be 16.6%.", "Spin–orbit coupling, which is left out, narrows the least direct gap by 0.14 eV, and may move the onsets by as much. The absorption at 589 nm could then be much stronger."]}, "run_times": {"this_property": ["HSE06 single point with band energies (10 atoms, 30 k-points, bands at 11 k-points): 18 s on 16 vCPUs (AMD EPYC).", "r²SCAN+rVV10 single point with independent-particle optics (10 atoms, 72 k-points, 36-point k-mesh for the optics, 120 bands, k·p interpolation between the k-points): 65 s on 4 vCPUs (AMD EPYC).", "r²SCAN+rVV10 single point with independent-particle optics (10 atoms, 72 k-points, 1 k-point for the optics, 19 empty bands): 33 s on 4 vCPUs (AMD EPYC).", "Together these used 11 vCPU-minutes."]}}